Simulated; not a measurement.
{"formula": "MgZn2Ga5", "space_group": "Immm", "property": "Bader charges", "method": {"name": "r²SCAN, with Bader's analysis of the density", "program": "our DFT code", "known_error": "In our tests on over 100 crystals, our DFT code's and VASP's mean charges of an element differed by 0.01 e in the median, and by about 0.3 e at most, in perchlorates, where our DFT code's match a calculation with all the electrons."}, "notes": ["A Bader charge is not an oxidation state: in a salt it's usually smaller, and in an alloy it also counts how the atoms share the space.", "Our own script averages the atoms' charges, and gives any maximum of the density on a bond between two like atoms of a non-metal or metalloid to those atoms.", "Electrons between the atoms, as in an electride, count as an atom's unless the density has a maximum there."], "structure": {"cell": {"a": 3.858, "b": 7.498, "c": 9.881}, "sites": [["Mg", "2a", 0, 0, 0], ["Zn", "4j", 0.5, 0, 0.2321], ["Ga", "2d", 0.5, 0, 0.5], ["Ga", "8l", 0, 0.1943, 0.3639]], "relaxed_in": "r²SCAN", "starting_structure": "a calculated one from the Alexandria database"}, "values": {"mean_charges_e": {"Mg": 1.41, "Zn": -0.38, "Ga": -0.13}, "mean_basin_volumes_Å3": {"Mg": 9.5, "Zn": 19.1, "Ga": 19.0}}, "ground_state": {"method": "r²SCAN", "program": "our DFT code", "energy_above_hull_meV_per_atom": 118, "magnetic_order": "none"}, "run_times": {"this_property": ["Our DFT code, r²SCAN single point with Bader charges (8 atoms, 640 k-points): 29 s on 4 vCPUs (AMD EPYC)."]}}